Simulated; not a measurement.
{"material": "amorphous SiO₂/largely crystalline HfO₂ with an oxide layer of 75% Be and 25% Sc", "family": "dipole layers between amorphous silica and largely crystalline hafnia", "design": {"dopant": "Sc", "codopant": "Be", "share": 75}, "added_cations_1e14_per_cm2": {"Be": 5.44, "Sc": 1.81}, "method": "Learned potentials made this structure. NEP89 quenched the two films, and PET-MAD relaxed them, and then, with every mass set to 25 u, melted the middle of the stack at 5000 K, held it at 3200 K for 4.5 ps, cooled it to 1400 K in 9 ps and then to 100 K, and relaxed it. r²SCAN at 500 eV (PAW, Γ point, dipole correction) then relaxed it for up to 12 steps, towards 0.12 eV/Å. Atoms tagged 0 stayed where the potentials put them, and those tagged 2 moved as one body. The undoped stacks' and crystalline oxides' values were calculated beforehand in the DFT code, with the same PAW files. A threshold shift is the vacuum step of a blank, which is the same stack with a layer of HfO₂, less this stack's.", "check_against_measurements": "This method missed its check: for six elements, differences between mean shifts were 0.32 V off, where 0.25 was allowed and predicting no change gives 0.44. That supports a large change's direction, and not its size. The other quantities are unchecked. No measured shift was compared for Be. Measured with Sc alone, in other stacks: −0.05 V for a whole film of its oxide, with fixed charge taken out (Adachi et al., ECS Transactions 11(4), 157, 2007).", "limits": "There is no silicon channel, gate metal or fixed charge, and the layer was put at the interface by hand. The potentials have no explicit long-range electrostatics. PET-MAD's energies favour large dipoles more than r²SCAN's do, so it probably exaggerates differences between layers. The slab's free faces can set its gap. The melt's height is fixed by an assumed volume for each oxide, which the added thickness mostly repeats.", "note": "This is one small glass. Its step scatters from glass to glass by 0.6 to 1.2 V, depending on the layer, so only the mean of many is a prediction. A state's shares are as the DFT code divides it among the atoms, and another division would give other shares.", "zero_of_the_shifts": "The blank only adds HfO₂ to HfO₂, which should shift nothing, yet its vacuum step lies 0.26 ± 0.05 V from that of the stack with no layer, for an unknown cause. So the zero of these shifts is unsure by about that much, and those from the blank were mostly more negative than the measured ones.", "threshold_shift_of_all_cells_V": {"mean": 0.051, "standard_error": 0.065, "cells": 128, "mean_from_the_stack_with_no_layer": 0.316}, "r2SCAN": {"vacuum_step_hafnia_less_silica_eV": -2.436, "slab_gap_eV": 3.404, "highest_filled_state_shares": {"Si": 0.03, "O": 0.94, "Hf": 0.01, "Be": 0.02, "Sc": 0.0}, "lowest_empty_state_shares": {"Si": 0.0, "O": 0.4, "Hf": 0.59, "Be": 0.0, "Sc": 0.01}, "threshold_shift_V": 1.188, "largest_force_left_eV_per_angstrom": 0.191, "dopants": {"Be": {"effective_coordination_number": 3.18, "oxygen_bond_angstrom": 1.595, "share_of_its_oxygens_on_Si": 0.44, "share_of_its_oxygens_on_Hf": 0.69}, "Sc": {"effective_coordination_number": 5.51, "oxygen_bond_angstrom": 2.103, "share_of_its_oxygens_on_Si": 0.17, "share_of_its_oxygens_on_Hf": 1.0}}, "Si_O_Si_bridges": 41, "oxygens_on_one_Si": 14, "O_O_bonds": 0}, "structure_from_the_learned_potentials": {"cell_angstrom": [10.5, 10.5, 28.0], "elements": "Si O O O O O O Si O Si O O Si O Si Si O O O O O O O Si O Si Si Si O Si O O Si O Si O O O Si Si O O O O O O Si Si O O O O O O Si Si O O O O O Si Si O O O O Si O Si O Si Hf O O Hf O O Hf Hf Hf O O Hf O O Hf O O O O O O Hf Hf O O Hf O O O O O O O O Hf O O Hf O O Hf Hf O O Hf O O O O O O Hf O Hf O O O Hf O O O Hf Hf Hf Hf O O O O O Hf Hf O O O Be O O Be O O Be O O Be Be Sc Sc Be", "tags": "11101010101011101001100101010110001111101001011000011100110100110100000121111222111222112121221211121112111222122122121122212111121221212121222211111111111111111", "positions_angstrom": [[4.104, 5.899, 11.8], [2.269, 0.272, 11.04], [7.955, 3.538, 16.344], [4.388, 4.452, 6.216], [2.222, 8.532, 12.222], [7.135, 4.186, 6.149], [0.315, 4.214, 11.122], [8.097, 5.47, 6.524], [4.936, 4.604, 12.308], [2.338, 1.19, 5.96], [6.529, 1.16, 9.944], [5.652, 2.505, 7.593], [5.124, 7.977, 9.754], [6.267, 8.986, 10.364], [7.856, 5.078, 15.726], [0.326, 8.301, 8.585], [7.755, 6.432, 10.264], [5.387, 7.601, 8.194], [7.51, 8.94, 7.127], [7.324, 0.036, 12.194], [4.551, 9.291, 16.807], [2.685, 3.723, 7.928], [7.8, 0.941, 7.718], [0.207, 2.611, 11.089], [9.202, 10.196, 5.572], [6.209, 10.477, 11.014], [0.176, 9.542, 5.903], [0.931, 5.565, 11.707], [9.549, 5.746, 5.823], [3.488, 1.348, 11.159], [10.447, 6.651, 11.03], [5.148, 8.707, 5.932], [6.307, 1.23, 8.365], [0.181, 9.492, 7.517], [2.424, 9.203, 10.757], [2.535, 5.648, 11.356], [9.381, 8.242, 9.328], [4.927, 6.6, 10.585], [7.378, 5.124, 9.296], [5.132, 10.328, 6.188], [9.311, 5.845, 15.784], [1.743, 5.409, 5.988], [5.978, 4.854, 8.43], [9.12, 2.143, 11.2], [0.517, 6.892, 7.795], [3.549, 1.978, 9.638], [3.136, 8.19, 13.507], [0.481, 6.482, 6.221], [0.49, 7.967, 5.435], [2.345, 2.781, 5.503], [3.814, 0.568, 5.643], [3.788, 8.836, 9.988], [1.365, 8.655, 9.713], [7.342, 8.657, 14.088], [2.765, 4.144, 6.358], [6.256, 7.944, 6.863], [7.449, 3.871, 10.216], [4.046, 6.925, 13.063], [8.501, 5.274, 8.1], [4.772, 0.418, 11.563], [6.557, 0.323, 5.525], [7.849, 10.387, 6.456], [8.232, 9.411, 12.977], [8.772, 8.348, 11.916], [1.267, 0.123, 5.331], [0.966, 2.286, 9.676], [5.297, 0.058, 7.814], [2.272, 2.344, 8.673], [1.971, 1.234, 7.544], [5.749, 4.013, 7.039], [7.004, 6.656, 6.244], [9.04, 7.371, 10.641], [9.953, 2.124, 22.234], [10.039, 8.641, 15.758], [1.921, 3.887, 19.057], [0.841, 5.556, 18.454], [9.375, 9.555, 17.992], [3.555, 3.873, 22.661], [2.113, 7.372, 21.139], [4.704, 5.621, 22.227], [0.643, 4.874, 15.073], [4.637, 0.416, 18.774], [0.005, 3.895, 17.388], [9.951, 5.624, 22.243], [5.953, 5.622, 20.642], [5.995, 0.371, 22.608], [8.94, 10.35, 16.124], [4.364, 4.999, 17.348], [8.804, 7.375, 22.669], [9.99, 7.052, 18.47], [8.807, 0.38, 22.669], [7.193, 0.394, 18.957], [8.804, 3.872, 22.664], [4.702, 9.119, 22.233], [0.579, 8.882, 18.605], [0.703, 9.117, 20.657], [2.404, 4.0, 15.068], [3.985, 3.5, 16.028], [7.181, 7.477, 18.97], [0.746, 3.875, 22.607], [7.15, 6.001, 16.913], [4.68, 7.413, 18.489], [7.793, 1.27, 15.239], [3.231, 9.12, 20.845], [1.992, 7.267, 18.992], [2.192, 7.89, 14.806], [3.346, 7.251, 16.919], [8.482, 2.125, 20.845], [0.747, 0.374, 22.607], [7.368, 7.374, 21.136], [7.464, 3.039, 12.842], [3.555, 7.372, 22.66], [9.954, 9.123, 22.244], [5.92, 5.72, 18.486], [8.481, 9.126, 20.858], [3.227, 5.622, 20.844], [9.151, 1.944, 13.378], [0.71, 2.123, 20.652], [1.652, 0.311, 18.894], [5.63, 2.237, 16.706], [0.701, 5.626, 20.656], [3.234, 2.121, 20.851], [5.996, 3.878, 22.608], [1.02, 2.252, 18.252], [3.556, 0.37, 22.664], [5.932, 9.138, 18.47], [2.68, 2.045, 17.062], [3.329, 2.453, 12.274], [10.013, 1.469, 16.947], [7.369, 0.375, 21.141], [7.165, 9.127, 16.708], [8.48, 5.625, 20.854], [5.995, 7.368, 22.603], [5.657, 8.647, 15.127], [7.366, 3.875, 21.136], [6.028, 1.924, 18.634], [4.702, 2.122, 22.24], [1.882, 8.982, 16.99], [5.956, 2.128, 20.657], [6.732, 3.853, 18.991], [0.745, 7.374, 22.617], [5.956, 9.118, 20.65], [2.117, 3.872, 21.135], [2.118, 0.371, 21.136], [0.739, 5.638, 13.319], [9.979, 3.21, 14.829], [4.213, 9.328, 13.972], [9.521, 2.962, 16.38], [1.654, 6.036, 16.68], [7.028, 5.12, 14.395], [1.057, 8.499, 15.641], [5.061, 3.288, 14.354], [4.792, 7.0, 15.624], [6.97, 2.386, 15.855], [0.518, 2.058, 12.588], [9.313, 10.379, 13.789], [6.344, 4.075, 13.483], [4.25, 3.372, 12.982], [3.186, 0.134, 17.47], [8.626, 7.511, 17.136], [7.837, 3.02, 11.314]]}, "structure_after_r2SCAN": {"cell_angstrom": [10.5, 10.5, 28.0], "elements": "Si O O O O O O Si O Si O O Si O Si Si O O O O O O O Si O Si Si Si O Si O O Si O Si O O O Si Si O O O O O O Si Si O O O O O O Si Si O O O O O Si Si O O O O Si O Si O Si Hf O O Hf O O Hf Hf Hf O O Hf O O Hf O O O O O O Hf Hf O O Hf O O O O O O O O Hf O O Hf O O Hf Hf O O Hf O O O O O O Hf O Hf O O O Hf O O O Hf Hf Hf Hf O O O O O Hf Hf O O O Be O O Be O O Be O O Be Be Sc Sc Be", "tags": "11101010101011101001100101010110001111101001011000011100110100110100000121111222111222112121221211121112111222122122121122212111121221212121222211111111111111111", "positions_angstrom": [[4.105, 5.766, 11.771], [2.338, 0.185, 11.036], [7.636, 3.222, 15.964], [4.388, 4.452, 6.216], [2.104, 8.391, 12.151], [7.135, 4.186, 6.149], [0.378, 3.92, 11.402], [8.097, 5.47, 6.524], [4.924, 4.467, 12.331], [2.338, 1.19, 5.96], [6.559, 1.107, 9.943], [5.652, 2.505, 7.593], [5.146, 7.873, 9.769], [6.286, 8.887, 10.389], [7.692, 4.791, 15.462], [0.326, 8.301, 8.585], [7.736, 6.361, 10.256], [5.387, 7.601, 8.194], [7.51, 8.94, 7.127], [7.466, -0.101, 12.097], [4.312, 8.87, 16.638], [2.685, 3.723, 7.928], [7.8, 0.941, 7.718], [0.184, 2.36, 11.076], [9.202, 10.196, 5.572], [6.255, 10.398, 10.981], [0.176, 9.542, 5.903], [0.928, 5.38, 11.707], [9.549, 5.746, 5.823], [3.533, 1.273, 11.151], [10.46, 6.36, 10.856], [5.148, 8.707, 5.932], [6.307, 1.23, 8.365], [0.181, 9.492, 7.517], [2.434, 9.123, 10.743], [2.538, 5.479, 11.366], [9.403, 8.191, 9.364], [4.939, 6.463, 10.563], [7.378, 5.078, 9.269], [5.132, 10.328, 6.188], [9.174, 5.492, 15.639], [1.743, 5.409, 5.988], [5.978, 4.854, 8.43], [9.073, 2.014, 11.053], [0.517, 6.892, 7.795], [3.548, 1.964, 9.656], [2.979, 8.026, 13.438], [0.481, 6.482, 6.221], [0.49, 7.967, 5.435], [2.345, 2.781, 5.503], [3.814, 0.568, 5.643], [3.818, 8.719, 10.058], [1.398, 8.636, 9.668], [7.088, 8.398, 13.833], [2.765, 4.144, 6.358], [6.256, 7.944, 6.863], [7.447, 3.789, 10.128], [4.05, 6.865, 12.987], [8.501, 5.274, 8.1], [4.843, 0.366, 11.571], [6.557, 0.323, 5.525], [7.849, 10.387, 6.456], [8.174, 9.129, 12.911], [8.878, 8.095, 11.935], [1.267, 0.123, 5.331], [0.963, 2.232, 9.653], [5.297, 0.058, 7.814], [2.272, 2.344, 8.673], [1.971, 1.234, 7.544], [5.749, 4.013, 7.039], [7.004, 6.656, 6.244], [9.09, 7.203, 10.594], [9.722, 1.738, 21.984], [9.795, 8.268, 15.634], [1.654, 3.509, 18.816], [0.579, 5.184, 18.216], [9.133, 9.244, 17.805], [3.324, 3.487, 22.411], [1.882, 6.986, 20.889], [4.473, 5.235, 21.977], [0.511, 4.531, 14.888], [4.424, 0.047, 18.573], [-0.26, 3.55, 17.161], [9.721, 5.237, 21.993], [5.722, 5.236, 20.392], [5.764, -0.015, 22.358], [8.64, 10.056, 15.932], [4.22, 4.413, 17.268], [8.573, 6.988, 22.42], [9.769, 6.713, 18.281], [8.576, -0.006, 22.419], [6.982, 0.008, 18.702], [8.574, 3.486, 22.414], [4.471, 8.733, 21.983], [0.327, 8.544, 18.363], [0.472, 8.731, 20.408], [2.315, 3.703, 14.788], [3.774, 3.088, 15.887], [6.973, 7.107, 18.742], [0.516, 3.489, 22.357], [6.942, 5.67, 16.656], [4.473, 6.987, 18.302], [7.473, 0.925, 15.008], [3.0, 8.734, 20.595], [1.78, 6.898, 18.739], [2.002, 7.619, 14.664], [3.066, 6.983, 16.775], [8.252, 1.739, 20.595], [0.516, -0.013, 22.357], [7.138, 6.988, 20.886], [7.358, 2.829, 12.665], [3.324, 6.985, 22.41], [9.723, 8.737, 21.994], [5.738, 5.32, 18.239], [8.251, 8.74, 20.608], [2.996, 5.236, 20.594], [8.97, 1.589, 13.186], [0.479, 1.736, 20.402], [1.437, -0.034, 18.67], [5.285, 1.701, 16.472], [0.47, 5.24, 20.406], [3.003, 1.734, 20.601], [5.765, 3.492, 22.358], [0.739, 1.881, 18.013], [3.325, -0.016, 22.414], [5.691, 8.741, 18.249], [2.384, 1.7, 16.817], [3.324, 2.324, 12.31], [9.695, 1.168, 16.728], [7.139, -0.011, 20.891], [6.912, 8.726, 16.479], [8.25, 5.239, 20.604], [5.764, 6.982, 22.353], [5.448, 8.173, 14.944], [7.136, 3.489, 20.886], [5.852, 1.55, 18.364], [4.471, 1.736, 21.99], [1.644, 8.686, 16.79], [5.725, 1.742, 20.407], [6.608, 3.461, 18.753], [0.515, 6.988, 22.367], [5.725, 8.732, 20.4], [1.886, 3.485, 20.885], [1.888, -0.015, 20.887], [0.676, 5.596, 13.296], [9.794, 2.892, 14.6], [4.018, 9.156, 13.992], [9.22, 2.648, 16.116], [1.462, 5.655, 16.475], [7.009, 5.068, 14.069], [0.808, 8.188, 15.45], [5.176, 2.999, 14.345], [4.523, 6.56, 15.536], [6.483, 2.101, 15.351], [0.377, 1.533, 12.465], [9.217, 10.044, 13.817], [6.364, 3.978, 13.216], [4.282, 3.204, 13.004], [3.0, -0.179, 17.239], [8.424, 7.171, 16.924], [7.792, 2.86, 11.167]]}, "run_times": ["melt and quench of 2 cells with the learned potential PET-MAD, 64 runs (161 atoms): 1,920 to 4,810 s each on 4 vCPUs (AMD EPYC, Intel Xeon).", "r²SCAN relaxation, 128 runs (161 atoms): 111 to 1,269 s each on 16 vCPUs (AMD EPYC, Intel Xeon).", "HSE06 single point, 4 runs (161 atoms): 605 to 812 s each on 16 vCPUs (AMD EPYC, Intel Xeon)."]}